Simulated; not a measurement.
{"formula": "C2H8Cl2MnN4O2", "space_group": "Iba2", "property": "infrared spectrum", "method": {"name": "r²SCAN+rVV10, from the harmonic vibrations at Γ and the Born charges, with those charges from Berry phases, and with the electronic permittivity in HSE06", "program": "dft", "known_error": "In our tests of r²SCAN on 200 measured infrared and Raman lines of 41 crystals, half of the frequencies were within 1.6% and nine in ten within 7%, soft ones worst, but no intensity was compared with a measurement; none of those tests was on a magnet."}, "notes": ["By symmetry, the optical modes are 28A2, seen in Raman spectra alone; and 27A1 + 28B1 + 28B2, seen in both Raman and infrared spectra.", "Only a few kinds of bond are examined in naming a mode's motion, so it may also stretch others.", "The lines are at their harmonic, transverse frequencies. Stability away from Γ wasn't calculated. Intensities are areas, averaged over directions and for a mole of the formula as it's written. A relative one has the largest as 100, and is null where symmetry forbids the line. Brackets give the direction of the field that is absorbed. Only the main shares of the kinetic energy are given.", "Harmonic stretches of bonds to H lie several per cent above the real ones.", "The remaining notes are on the crystal's structure and ground state.", "Without a U, the gap in r²SCAN+rVV10 of a compound with moments on an open d shell can be several times too narrow.", "r²SCAN+rVV10 can choose the wrong magnetic order, or give one to a crystal that really has none."], "caution": "Some of these results are doubtful; see the notes after them.", "structure": {"cell": {"a": 8.901, "b": 12.64, "c": 7.122}, "sites": [["Mn", "4a", 0, 0, 0.0004], ["C", "8c", 0.0717, 0.2411, 0.0105], ["O", "8c", 0.0207, 0.165, 0.5097], ["N", "8c", 0.0352, 0.3323, 0.0955], ["N", "8c", 0.2034, 0.2344, 0.9213], ["H", "8c", 0.0645, 0.3377, 0.6622], ["H", "8c", 0.1064, 0.3947, 0.0983], ["H", "8c", 0.2294, 0.1629, 0.866], ["H", "8c", 0.2117, 0.2133, 0.4453], ["Cl", "8c", 0.2076, 0.0108, 0.2486]], "relaxed_in": "r²SCAN+rVV10", "starting_structure": "a measured one from the Crystallography Open Database"}, "values": {"infrared_active_lines": 83, "strongest_line_cm-1": 3359, "its_intensity_km_per_mol": 1652, "total_intensity_km_per_mol": 12075, "highest_polar_longitudinal_frequency_cm-1": 3642, "lines": [{"frequency_cm-1": 67, "symmetry": "A1 (∥ c)", "relative_intensity": 0, "raman_active": true, "kinetic_energy": "N 41%, Mn 31%"}, {"frequency_cm-1": 72, "symmetry": "B1 (∥ a)", "relative_intensity": 0, "raman_active": true, "kinetic_energy": "Cl 33%, O 26%, N 23%"}, {"frequency_cm-1": 77, "symmetry": "A2", "relative_intensity": null, "raman_active": true, "kinetic_energy": "O 39%, Cl 30%, Mn 18%"}, {"frequency_cm-1": 81, "symmetry": "B2 (∥ b)", "relative_intensity": 0, "raman_active": true, "kinetic_energy": "N 62%, C 15%", "motion": "shifts CH₄ON₂ groups"}, {"frequency_cm-1": 81, "symmetry": "A2", "relative_intensity": null, "raman_active": true, "kinetic_energy": "N 56%, Cl 21%"}, {"frequency_cm-1": 87, "symmetry": "A1 (∥ c)", "relative_intensity": 1, "raman_active": true, "kinetic_energy": "N 53%, Cl 26%", "motion": "shifts CH₄ON₂ groups"}, {"frequency_cm-1": 88, "symmetry": "B2 (∥ b)", "relative_intensity": 0, "raman_active": true, "kinetic_energy": "N 58%, Mn 17%", "motion": "turns CH₄ON₂ groups"}, {"frequency_cm-1": 92, "symmetry": "B1 (∥ a)", "relative_intensity": 0, "raman_active": true, "kinetic_energy": "N 42%, Cl 25%"}, {"frequency_cm-1": 105, "symmetry": "B2 (∥ b)", "relative_intensity": 0, "raman_active": true, "kinetic_energy": "Mn 58%, N 26%"}, {"frequency_cm-1": 111, "symmetry": "B1 (∥ a)", "relative_intensity": 0, "raman_active": true, "kinetic_energy": "N 32%, Cl 24%, Mn 21%"}, {"frequency_cm-1": 112, "symmetry": "A1 (∥ c)", "relative_intensity": 0, "raman_active": true, "kinetic_energy": "N 80%", "motion": "turns CH₄ON₂ groups"}, {"frequency_cm-1": 113, "symmetry": "A2", "relative_intensity": null, "raman_active": true, "kinetic_energy": "N 85%", "motion": "turns CH₄ON₂ groups"}, {"frequency_cm-1": 114, "symmetry": "B2 (∥ b)", "relative_intensity": 0, "raman_active": true, "kinetic_energy": "O 42%, Cl 34%"}, {"frequency_cm-1": 118, "symmetry": "A1 (∥ c)", "relative_intensity": 0, "raman_active": true, "kinetic_energy": "Cl 39%, N 26%, O 23%"}, {"frequency_cm-1": 123, "symmetry": "B1 (∥ a)", "relative_intensity": 0, "raman_active": true, "kinetic_energy": "N 74%, Cl 16%", "motion": "turns CH₄ON₂ groups"}, {"frequency_cm-1": 127, "symmetry": "B1 (∥ a)", "relative_intensity": 0, "raman_active": true, "kinetic_energy": "Cl 56%, N 17%, Mn 16%"}, {"frequency_cm-1": 127, "symmetry": "A2", "relative_intensity": null, "raman_active": true, "kinetic_energy": "N 57%, Cl 24%", "motion": "shifts CH₄ON₂ groups"}, {"frequency_cm-1": 133, "symmetry": "B2 (∥ b)", "relative_intensity": 0, "raman_active": true, "kinetic_energy": "Cl 31%, N 29%, O 28%"}, {"frequency_cm-1": 134, "symmetry": "A1 (∥ c)", "relative_intensity": 5, "raman_active": true, "kinetic_energy": "Mn 25%, O 24%, N 24%"}, {"frequency_cm-1": 143, "symmetry": "A2", "relative_intensity": null, "raman_active": true, "kinetic_energy": "Cl 42%, N 26%"}, {"frequency_cm-1": 150, "symmetry": "B1 (∥ a)", "relative_intensity": 0, "raman_active": true, "kinetic_energy": "N 39%, Cl 30%"}, {"frequency_cm-1": 150, "symmetry": "B2 (∥ b)", "relative_intensity": 0, "raman_active": true, "kinetic_energy": "N 41%, Cl 34%"}, {"frequency_cm-1": 160, "symmetry": "A1 (∥ c)", "relative_intensity": 8, "raman_active": true, "kinetic_energy": "Cl 62%"}, {"frequency_cm-1": 160, "symmetry": "B1 (∥ a)", "relative_intensity": 1, "raman_active": true, "kinetic_energy": "N 32%, Cl 28%, O 25%"}, {"frequency_cm-1": 174, "symmetry": "A2", "relative_intensity": null, "raman_active": true, "kinetic_energy": "O 32%, Cl 21%, Mn 21%"}, {"frequency_cm-1": 174, "symmetry": "B2 (∥ b)", "relative_intensity": 5, "raman_active": true, "kinetic_energy": "Cl 62%, N 18%"}, {"frequency_cm-1": 175, "symmetry": "A1 (∥ c)", "relative_intensity": 2, "raman_active": true, "kinetic_energy": "Cl 45%, N 28%, O 16%"}, {"frequency_cm-1": 181, "symmetry": "A2", "relative_intensity": null, "raman_active": true, "kinetic_energy": "Cl 40%, N 26%"}, {"frequency_cm-1": 183, "symmetry": "A1 (∥ c)", "relative_intensity": 0, "raman_active": true, "kinetic_energy": "Cl 41%, O 39%"}, {"frequency_cm-1": 194, "symmetry": "B1 (∥ a)", "relative_intensity": 0, "raman_active": true, "kinetic_energy": "O 44%, Cl 33%"}, {"frequency_cm-1": 200, "symmetry": "A2", "relative_intensity": null, "raman_active": true, "kinetic_energy": "Cl 59%, Mn 32%"}, {"frequency_cm-1": 203, "symmetry": "B2 (∥ b)", "relative_intensity": 0, "raman_active": true, "kinetic_energy": "Cl 80%"}, {"frequency_cm-1": 214, "symmetry": "B1 (∥ a)", "relative_intensity": 11, "raman_active": true, "kinetic_energy": "Mn 59%, Cl 23%"}, {"frequency_cm-1": 226, "symmetry": "A2", "relative_intensity": null, "raman_active": true, "kinetic_energy": "Cl 51%, N 25%"}, {"frequency_cm-1": 257, "symmetry": "B2 (∥ b)", "relative_intensity": 0, "raman_active": true, "kinetic_energy": "O 33%, N 33%"}, {"frequency_cm-1": 260, "symmetry": "A1 (∥ c)", "relative_intensity": 0, "raman_active": true, "kinetic_energy": "O 36%, N 25%, Cl 22%"}, {"frequency_cm-1": 276, "symmetry": "A2", "relative_intensity": null, "raman_active": true, "kinetic_energy": "O 53%, N 22%", "motion": "turns CH₄ON₂ groups"}, {"frequency_cm-1": 287, "symmetry": "B1 (∥ a)", "relative_intensity": 0, "raman_active": true, "kinetic_energy": "Mn 41%, O 24%, N 21%", "motion": "stretches Mn–O"}, {"frequency_cm-1": 291, "symmetry": "B2 (∥ b)", "relative_intensity": 5, "raman_active": true, "kinetic_energy": "Mn 40%, O 26%, N 21%", "motion": "stretches Mn–O"}, {"frequency_cm-1": 305, "symmetry": "B2 (∥ b)", "relative_intensity": 2, "raman_active": true, "kinetic_energy": "H 82%", "motion": "bends CH₄ON₂ groups"}, {"frequency_cm-1": 334, "symmetry": "A1 (∥ c)", "relative_intensity": 60, "raman_active": true, "kinetic_energy": "H 89%", "motion": "bends CH₄ON₂ groups"}, {"frequency_cm-1": 408, "symmetry": "A2", "relative_intensity": null, "raman_active": true, "kinetic_energy": "H 87%", "motion": "bends CH₄ON₂ groups"}, {"frequency_cm-1": 422, "symmetry": "B1 (∥ a)", "relative_intensity": 17, "raman_active": true, "kinetic_energy": "H 88%", "motion": "bends CH₄ON₂ groups"}, {"frequency_cm-1": 500, "symmetry": "A2", "relative_intensity": null, "raman_active": true, "kinetic_energy": "H 90%", "motion": "bends CH₄ON₂ groups"}, {"frequency_cm-1": 526, "symmetry": "A1 (∥ c)", "relative_intensity": 8, "raman_active": true, "kinetic_energy": "H 50%, N 30%", "motion": "bends CH₄ON₂ groups"}, {"frequency_cm-1": 534, "symmetry": "B1 (∥ a)", "relative_intensity": 1, "raman_active": true, "kinetic_energy": "H 40%, N 36%", "motion": "bends CH₄ON₂ groups"}, {"frequency_cm-1": 542, "symmetry": "A2", "relative_intensity": null, "raman_active": true, "kinetic_energy": "H 40%, N 35%", "motion": "bends CH₄ON₂ groups"}, {"frequency_cm-1": 542, "symmetry": "B2 (∥ b)", "relative_intensity": 3, "raman_active": true, "kinetic_energy": "H 39%, N 35%", "motion": "bends CH₄ON₂ groups"}, {"frequency_cm-1": 547, "symmetry": "A1 (∥ c)", "relative_intensity": 8, "raman_active": true, "kinetic_energy": "H 75%", "motion": "bends CH₄ON₂ groups"}, {"frequency_cm-1": 553, "symmetry": "B1 (∥ a)", "relative_intensity": 3, "raman_active": true, "kinetic_energy": "H 92%", "motion": "bends CH₄ON₂ groups"}, {"frequency_cm-1": 559, "symmetry": "B2 (∥ b)", "relative_intensity": 0, "raman_active": true, "kinetic_energy": "H 91%", "motion": "bends CH₄ON₂ groups"}, {"frequency_cm-1": 564, "symmetry": "A1 (∥ c)", "relative_intensity": 4, "raman_active": true, "kinetic_energy": "H 89%", "motion": "bends CH₄ON₂ groups"}, {"frequency_cm-1": 594, "symmetry": "A2", "relative_intensity": null, "raman_active": true, "kinetic_energy": "O 47%, N 25%, H 22%", "motion": "bends CH₄ON₂ groups"}, {"frequency_cm-1": 598, "symmetry": "B2 (∥ b)", "relative_intensity": 6, "raman_active": true, "kinetic_energy": "O 47%, N 25%, H 21%", "motion": "bends CH₄ON₂ groups"}, {"frequency_cm-1": 600, "symmetry": "B1 (∥ a)", "relative_intensity": 1, "raman_active": true, "kinetic_energy": "H 61%, O 18%, N 17%", "motion": "bends CH₄ON₂ groups"}, {"frequency_cm-1": 614, "symmetry": "A2", "relative_intensity": null, "raman_active": true, "kinetic_energy": "H 91%", "motion": "bends CH₄ON₂ groups"}, {"frequency_cm-1": 619, "symmetry": "A1 (∥ c)", "relative_intensity": 4, "raman_active": true, "kinetic_energy": "O 39%, H 29%, N 23%", "motion": "bends CH₄ON₂ groups"}, {"frequency_cm-1": 629, "symmetry": "B1 (∥ a)", "relative_intensity": 0, "raman_active": true, "kinetic_energy": "H 56%, O 24%, N 17%", "motion": "bends CH₄ON₂ groups"}, {"frequency_cm-1": 631, "symmetry": "B2 (∥ b)", "relative_intensity": 10, "raman_active": true, "kinetic_energy": "H 90%", "motion": "bends CH₄ON₂ groups"}, {"frequency_cm-1": 697, "symmetry": "B1 (∥ a)", "relative_intensity": 0, "raman_active": true, "kinetic_energy": "H 69%, C 20%", "motion": "bends CH₄ON₂ groups"}, {"frequency_cm-1": 727, "symmetry": "A2", "relative_intensity": null, "raman_active": true, "kinetic_energy": "H 71%, C 23%", "motion": "bends CH₄ON₂ groups"}, {"frequency_cm-1": 729, "symmetry": "B2 (∥ b)", "relative_intensity": 0, "raman_active": true, "kinetic_energy": "H 96%", "motion": "bends CH₄ON₂ groups"}, {"frequency_cm-1": 732, "symmetry": "A1 (∥ c)", "relative_intensity": 0, "raman_active": true, "kinetic_energy": "H 79%", "motion": "bends CH₄ON₂ groups"}, {"frequency_cm-1": 765, "symmetry": "B2 (∥ b)", "relative_intensity": 0, "raman_active": true, "kinetic_energy": "C 77%", "motion": "bends CH₄ON₂ groups"}, {"frequency_cm-1": 779, "symmetry": "A1 (∥ c)", "relative_intensity": 0, "raman_active": true, "kinetic_energy": "C 61%, H 23%", "motion": "bends CH₄ON₂ groups"}, {"frequency_cm-1": 783, "symmetry": "B1 (∥ a)", "relative_intensity": 0, "raman_active": true, "kinetic_energy": "C 59%, H 25%", "motion": "bends CH₄ON₂ groups"}, {"frequency_cm-1": 787, "symmetry": "A2", "relative_intensity": null, "raman_active": true, "kinetic_energy": "C 55%, H 29%", "motion": "bends CH₄ON₂ groups"}, {"frequency_cm-1": 1033, "symmetry": "A2", "relative_intensity": null, "raman_active": true, "kinetic_energy": "N 61%, H 23%", "motion": "stretches C–N symmetrically"}, {"frequency_cm-1": 1035, "symmetry": "B2 (∥ b)", "relative_intensity": 1, "raman_active": true, "kinetic_energy": "N 61%, H 22%, O 16%", "motion": "stretches C–N symmetrically"}, {"frequency_cm-1": 1038, "symmetry": "A1 (∥ c)", "relative_intensity": 0, "raman_active": true, "kinetic_energy": "N 62%, H 20%, O 17%", "motion": "stretches C–N symmetrically"}, {"frequency_cm-1": 1040, "symmetry": "B1 (∥ a)", "relative_intensity": 0, "raman_active": true, "kinetic_energy": "N 62%, H 20%, O 17%", "motion": "stretches C–N symmetrically"}, {"frequency_cm-1": 1071, "symmetry": "A2", "relative_intensity": null, "raman_active": true, "kinetic_energy": "H 65%, N 27%", "motion": "bends CH₄ON₂ groups"}, {"frequency_cm-1": 1075, "symmetry": "B1 (∥ a)", "relative_intensity": 0, "raman_active": true, "kinetic_energy": "H 70%, N 25%", "motion": "bends CH₄ON₂ groups"}, {"frequency_cm-1": 1077, "symmetry": "A1 (∥ c)", "relative_intensity": 0, "raman_active": true, "kinetic_energy": "H 73%, N 24%", "motion": "bends CH₄ON₂ groups"}, {"frequency_cm-1": 1080, "symmetry": "B2 (∥ b)", "relative_intensity": 0, "raman_active": true, "kinetic_energy": "H 67%, N 25%", "motion": "bends CH₄ON₂ groups"}, {"frequency_cm-1": 1158, "symmetry": "B1 (∥ a)", "relative_intensity": 11, "raman_active": true, "kinetic_energy": "H 55%, O 26%, N 17%", "motion": "bends CH₄ON₂ groups"}, {"frequency_cm-1": 1160, "symmetry": "A1 (∥ c)", "relative_intensity": 0, "raman_active": true, "kinetic_energy": "H 55%, O 27%, N 17%", "motion": "bends CH₄ON₂ groups"}, {"frequency_cm-1": 1167, "symmetry": "B2 (∥ b)", "relative_intensity": 5, "raman_active": true, "kinetic_energy": "H 61%, O 20%, N 18%", "motion": "bends CH₄ON₂ groups"}, {"frequency_cm-1": 1170, "symmetry": "A2", "relative_intensity": null, "raman_active": true, "kinetic_energy": "H 60%, O 21%, N 17%", "motion": "bends CH₄ON₂ groups"}, {"frequency_cm-1": 1502, "symmetry": "B2 (∥ b)", "relative_intensity": 13, "raman_active": true, "kinetic_energy": "C 49%, H 45%"}, {"frequency_cm-1": 1503, "symmetry": "A1 (∥ c)", "relative_intensity": 13, "raman_active": true, "kinetic_energy": "C 54%, H 35%", "motion": "stretches C–N antisymmetrically"}, {"frequency_cm-1": 1517, "symmetry": "B1 (∥ a)", "relative_intensity": 7, "raman_active": true, "kinetic_energy": "C 56%, H 36%", "motion": "stretches C–N antisymmetrically"}, {"frequency_cm-1": 1530, "symmetry": "A2", "relative_intensity": null, "raman_active": true, "kinetic_energy": "C 53%, H 39%"}, {"frequency_cm-1": 1588, "symmetry": "B1 (∥ a)", "relative_intensity": 44, "raman_active": true, "kinetic_energy": "C 55%, H 27%", "motion": "stretches C–O"}, {"frequency_cm-1": 1591, "symmetry": "B2 (∥ b)", "relative_intensity": 36, "raman_active": true, "kinetic_energy": "C 51%, H 32%", "motion": "stretches C–O"}, {"frequency_cm-1": 1592, "symmetry": "A2", "relative_intensity": null, "raman_active": true, "kinetic_energy": "H 44%, C 42%"}, {"frequency_cm-1": 1609, "symmetry": "A1 (∥ c)", "relative_intensity": 0, "raman_active": true, "kinetic_energy": "C 45%, H 40%"}, {"frequency_cm-1": 1633, "symmetry": "A2", "relative_intensity": null, "raman_active": true, "kinetic_energy": "H 62%, N 23%, C 16%", "motion": "bends CH₄ON₂ groups"}, {"frequency_cm-1": 1634, "symmetry": "B1 (∥ a)", "relative_intensity": 2, "raman_active": true, "kinetic_energy": "H 56%, C 21%, N 20%", "motion": "bends CH₄ON₂ groups"}, {"frequency_cm-1": 1638, "symmetry": "B2 (∥ b)", "relative_intensity": 57, "raman_active": true, "kinetic_energy": "H 56%, N 22%, C 20%", "motion": "bends CH₄ON₂ groups"}, {"frequency_cm-1": 1646, "symmetry": "A1 (∥ c)", "relative_intensity": 12, "raman_active": true, "kinetic_energy": "H 64%, N 22%", "motion": "bends CH₄ON₂ groups"}, {"frequency_cm-1": 1653, "symmetry": "B1 (∥ a)", "relative_intensity": 35, "raman_active": true, "kinetic_energy": "H 77%, N 16%", "motion": "bends CH₄ON₂ groups"}, {"frequency_cm-1": 1677, "symmetry": "A1 (∥ c)", "relative_intensity": 3, "raman_active": true, "kinetic_energy": "H 55%, C 25%, N 17%", "motion": "bends CH₄ON₂ groups"}, {"frequency_cm-1": 1684, "symmetry": "B2 (∥ b)", "relative_intensity": 6, "raman_active": true, "kinetic_energy": "H 60%, C 20%, N 19%", "motion": "bends CH₄ON₂ groups"}, {"frequency_cm-1": 1691, "symmetry": "A2", "relative_intensity": null, "raman_active": true, "kinetic_energy": "H 51%, C 28%, N 17%"}, {"frequency_cm-1": 3359, "symmetry": "B1 (∥ a)", "relative_intensity": 100, "raman_active": true, "kinetic_energy": "H 95%", "motion": "stretches N–H"}, {"frequency_cm-1": 3362, "symmetry": "A1 (∥ c)", "relative_intensity": 1, "raman_active": true, "kinetic_energy": "H 95%", "motion": "stretches N–H"}, {"frequency_cm-1": 3382, "symmetry": "A2", "relative_intensity": null, "raman_active": true, "kinetic_energy": "H 95%", "motion": "stretches N–H symmetrically"}, {"frequency_cm-1": 3388, "symmetry": "B2 (∥ b)", "relative_intensity": 1, "raman_active": true, "kinetic_energy": "H 95%", "motion": "stretches N–H"}, {"frequency_cm-1": 3489, "symmetry": "A1 (∥ c)", "relative_intensity": 18, "raman_active": true, "kinetic_energy": "H 96%", "motion": "stretches N–H symmetrically"}, {"frequency_cm-1": 3489, "symmetry": "B2 (∥ b)", "relative_intensity": 38, "raman_active": true, "kinetic_energy": "H 96%", "motion": "stretches N–H symmetrically"}, {"frequency_cm-1": 3490, "symmetry": "B1 (∥ a)", "relative_intensity": 4, "raman_active": true, "kinetic_energy": "H 96%", "motion": "stretches N–H symmetrically"}, {"frequency_cm-1": 3493, "symmetry": "A2", "relative_intensity": null, "raman_active": true, "kinetic_energy": "H 96%", "motion": "stretches N–H symmetrically"}, {"frequency_cm-1": 3528, "symmetry": "B2 (∥ b)", "relative_intensity": 73, "raman_active": true, "kinetic_energy": "H 91%", "motion": "stretches N–H antisymmetrically"}, {"frequency_cm-1": 3530, "symmetry": "A2", "relative_intensity": null, "raman_active": true, "kinetic_energy": "H 91%", "motion": "stretches N–H antisymmetrically"}, {"frequency_cm-1": 3531, "symmetry": "A1 (∥ c)", "relative_intensity": 10, "raman_active": true, "kinetic_energy": "H 91%", "motion": "stretches N–H antisymmetrically"}, {"frequency_cm-1": 3533, "symmetry": "B1 (∥ a)", "relative_intensity": 7, "raman_active": true, "kinetic_energy": "H 91%", "motion": "stretches N–H antisymmetrically"}, {"frequency_cm-1": 3626, "symmetry": "A1 (∥ c)", "relative_intensity": 3, "raman_active": true, "kinetic_energy": "H 90%", "motion": "stretches N–H antisymmetrically"}, {"frequency_cm-1": 3627, "symmetry": "A2", "relative_intensity": null, "raman_active": true, "kinetic_energy": "H 90%", "motion": "stretches N–H antisymmetrically"}, {"frequency_cm-1": 3627, "symmetry": "B2 (∥ b)", "relative_intensity": 4, "raman_active": true, "kinetic_energy": "H 90%", "motion": "stretches N–H antisymmetrically"}, {"frequency_cm-1": 3629, "symmetry": "B1 (∥ a)", "relative_intensity": 52, "raman_active": true, "kinetic_energy": "H 90%", "motion": "stretches N–H antisymmetrically"}]}, "ground_state": {"method": "r²SCAN+rVV10", "program": "dft", "energy_above_hull_meV_per_atom": 25, "magnetic_order": "antiferromagnetic"}, "notes_on_the_results": {"notes": ["Those differ slightly, which adds to the error of any difference between the runs, and can by itself fail a check.", "The field's k-mesh was a little too coarse. So HSE06's response is corrected by half of the change that PBEsol+U shows from that mesh to a converged one, since HSE06's electronic permittivity changed by about that share in our tests. Uncorrected, the mean electronic permittivity is 2.65. In our tests HSE06's electronic permittivity was 5% below the measured one in MnO, and 7 to 25% below PBEsol+U's in four oxides.", "The Born charges, as means over directions and each element's atoms, are 2.30 for Mn, 1.94 for C, −1.55 for O, −1.12 for N, 0.46 for H and −1.16 for Cl. A line's dipole needn't follow from the mean Born charges, since their principal values run from 0.39 to 2.88 for C, from −2.68 to −0.72 for O, from −1.87 to −0.67 for N and from 0.15 to 1.05 for H.", "The remaining notes are on the crystal's structure and ground state.", "Its volume ends 5% smaller than in the measured structure from which it began. The calculation leaves out thermal and zero-point expansion."]}, "run_times": {"this_property": ["r²SCAN+rVV10 finite-difference Γ-point phonons with their ground state (38 atoms, 32 k-points, spin-polarised): 42 min on 16 vCPUs (Intel Xeon).", "r²SCAN+rVV10 single point with Berry-phase polarisation, 58 runs (38 atoms, 4×4×4 k-mesh, spin-polarised): 19 to 92 s each on 16 vCPUs, summing to 45 min.", "HSE06 single point (38 atoms, 8 k-points, spin-polarised): 74 s on 16 vCPUs (Intel Xeon).", "HSE06 DFPT permittivity and Born charges with their ground state (38 atoms, 8 k-points, spin-polarised): 16 min on 32 vCPUs (Intel Xeon).", "PBEsol+U single point, 2 runs (38 atoms, spin-polarised): 7 s (32 k-points) and 45 s (128 k-points) on 16 vCPUs.", "PBEsol+U single point with band energies, 3 runs (38 atoms, 128 k-points, spin-polarised): from 81 s (bands at 49 k-points) to 2.4 min (bands at 78 k-points) on 16 vCPUs (Intel Xeon), summing to 5.4 min.", "PBEsol+U DFPT permittivity and Born charges with their ground state (38 atoms, 8 k-points, spin-polarised): 43 s on 16 vCPUs (AMD EPYC).", "PBEsol+U DFPT permittivity and Born charges with their ground state (38 atoms, 32 k-points, further k-points of its own for the field's response, spin-polarised): 2.1 min on 16 vCPUs (Intel Xeon).", "Together these used 34 vCPU-hours."]}}